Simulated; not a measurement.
{"formula": "Zr2Mn3Si4", "space_group": "P2_1/c", "property": "relaxed structure and formation energy", "method": {"name": "r²SCAN", "program": "dft", "known_error": "On magnetic metals in our tests, it missed measured formation enthalpies by 0.08 eV per atom and volumes by 2% on average. Its competing phases and elements may have used any of our builds. Put on one zero, their energies agreed within 0.13 meV per atom in nine of ten, but about one magnetic run in fifty ended in another state."}, "notes": ["A learned potential took the relaxation's first steps, and DFT finished it. No distortion of lower symmetry was looked for, except any that an order of spins or orbitals brings, so the crystal may be unstable against one.", "The hull is built from a list of measured and predicted phases of these elements, in the same method. Most of those were relaxed by a learned potential and then loosely by DFT, which in a few left the potential's cell as it was.", "In our tests the cohesive energies of 22 transition metals missed by 0.4 eV per atom on average, and a compound carries its elements' errors in proportion.", "The states at the Fermi level are averaged over about 0.1 eV.", "A label such as Mn1 counts that element's sites, in the structure's order.", "The formation energy is relative to ω-Zr (lower in r²SCAN than its usual form), antiferromagnetic δ-Mn (lower in r²SCAN than its usual form) and diamond Si.", "r²SCAN can give a metal moments that are too large, or that the real one lacks, and can choose the wrong order.", "r²SCAN's large moments on Mn made several metals' volumes over 5% too large in our tests."], "structure": {"cell": {"a": 6.556, "b": 6.627, "c": 6.517, "beta": 109.74}, "sites": [["Zr", "4e", 0.3086, 0.1722, 0.4384], ["Mn", "2a", 0, 0, 0], ["Mn", "4e", 0.2563, 0.6647, 0.254], ["Si", "4e", 0.0048, 0.6291, 0.8698], ["Si", "4e", 0.4142, 0.5464, 0.6388]], "relaxed_in": "r²SCAN", "before_relaxation": {"source": "a calculated one from the Alexandria database", "space_group": "P2_1/c", "cell": {"a": 6.382, "b": 6.454, "c": 6.536, "beta": 110.25}, "sites": [["Zr", "4e", 0.3105, 0.1702, 0.4391], ["Mn", "2a", 0, 0, 0], ["Mn", "4e", 0.253, 0.6444, 0.2496], ["Si", "4e", 0.0167, 0.6413, 0.8736], ["Si", "4e", 0.4026, 0.5559, 0.6321]]}}, "values": {"formation_energy_eV_per_atom": -0.623, "energy_above_hull_meV_per_atom": 17, "cohesive_energy_eV_per_atom": 5.04, "band_gap_eV": 0.0, "states_at_fermi_level_per_eV_per_atom": 0.5, "unenhanced_sommerfeld_coefficient_mJ_per_K2_per_mol_of_atoms": 1.19, "density_g_per_cm3": 5.73, "volume_Å3_per_atom": 14.81, "magnetic_order": "antiferromagnetic", "kind_of_order_is_decided_in_this_method": true, "net_moment_μB_per_formula_unit": 0.0, "dimensions_of_bonding": 3, "is_polar": false, "nearest_neighbours_Å": {"Mn–Si": 2.41, "Si–Si": 2.43, "Zr–Si": 2.68}, "neighbours": {"Zr": "7 Si at 2.68 to 2.86 Å, 4 Mn at 3.08 to 3.13 Å and 3 Zr (1 at 3.28 and 2 at 3.42 Å)", "Mn1": "6 Si (2 at 2.55, 2 at 2.57 and 2 at 2.60 Å), 4 Mn (2 at 2.90 and 2 at 2.94 Å) and 4 Zr (2 at 3.09 and 2 at 3.11 Å)", "Mn2": "6 Si at 2.41 to 2.54 Å, 2 Mn at 2.90 and 2.94 Å and 2 Zr at 3.08 and 3.13 Å", "Si1": "1 Si at 2.43 Å, 5 Mn at 2.45 to 2.60 Å and 3 Zr (1 at 2.68, 1 at 2.75 and 1 at 2.76 Å)", "Si2": "4 Mn at 2.41 to 2.57 Å, 1 Si at 2.51 Å and 4 Zr at 2.70 to 2.86 Å"}, "lowest_mixture_of_other_formulas": [{"formula": "Mn5Si3", "space_group": "P6_3/mcm", "share_of_atoms": 0.444, "formation_energy_eV_per_atom": -0.378, "structure_is_from": "the Materials Project"}, {"formula": "ZrSi", "space_group": "Cmcm", "share_of_atoms": 0.444, "formation_energy_eV_per_atom": -0.98, "structure_is_from": "the Materials Project"}, {"formula": "MnSi", "space_group": "P2_13", "share_of_atoms": 0.111, "formation_energy_eV_per_atom": -0.332, "structure_is_from": "the Materials Project"}], "energy_above_that_mixture_meV_per_atom": 17}, "notes_on_the_results": {"notes": ["Another structure of this formula, one built by analogy with a form of Zr₂Ni₃Si₄, in space group Cmce, lies 68 meV per atom above the crystal."]}, "run_times": {"relaxation_and_ground_state": ["The learned potential PET-OMat, first guess at the structure, which DFT may not use (18 atoms): 15 s on 4 vCPUs (Intel Xeon).", "r²SCAN single point (18 atoms, 40 k-points, spin-polarised): 32 s on 4 vCPUs (Intel Xeon).", "r²SCAN single point, 21 runs (spin-polarised): from 12 s to 1.7 min (both of those: 18 atoms, 180 k-points, light settings) on 16 vCPUs, summing to 13 min.", "r²SCAN relaxation, 3 runs (spin-polarised): from 21 s (18 atoms, 150 k-points, 6 steps) to 57 s (36 atoms, 72 k-points, 5 steps) on 16 vCPUs, summing to 2.0 min.", "r²SCAN single point with band energies (36 atoms, 180 k-points, bands at 148 k-points, spin-polarised): 2.7 min on 16 vCPUs (Intel Xeon).", "Together these used 4.6 vCPU-hours."]}}